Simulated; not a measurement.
{"formula": "Y5Ir3", "space_group": "P4/ncc", "property": "phonon spectrum", "method": {"name": "harmonic phonons by finite displacements in r²SCAN", "program": "The DFT code for the forces and phonopy 4.13 for the interpolation, with our own scripts for the force constants and sums", "known_error": "In our tests on crystals that r²SCAN makes metals without moments, the entropy at 298 K was typically 2% from the measured one and at worst 13% too low (13 crystals), the highest optical frequency at Γ, without any longitudinal shift, typically 4% and at worst 14% (14), and the zone's boundary wasn't tested."}, "notes": ["The force constants are from frozen waves at 6 distinct wavevectors, on a superlattice that is at least 12 Å across.", "The electrons are smeared by 0.15 eV, which weakens any anomaly that comes from the Fermi surface.", "The sums over the modes are given whether or not the crystal survives to each temperature, and leave out anharmonicity, thermal expansion and the electrons' part.", "The k-points can move a metal's low modes far: in our tests a denser mesh raised one by half in one metal, and made a large imaginary one real in another.", "An instability that the Fermi surface causes between the calculated wavevectors could be missed, as could a weak one to a uniform strain.", "The Debye temperature is that of a Debye spectrum with the same mean frequency, and can lie far from the usual one, which rests on the sound waves.", "The dispersion's lines are in the reciprocal axes of the conventional cell, and run from Γ up to the wave that doubles the primitive cell. A point with * is interpolated, which is least sure for the lowest branches, and can make a real mode imaginary. Only the lowest and the highest modes are listed, and … stands for the rest.", "The values leave out spin–orbit coupling."], "caution": "The crystal's structure or ground state is in some doubt; see the notes after the results.", "values": {"has_imaginary_modes": false, "highest_frequency_cm-1": 228, "optical_frequencies_at_gamma_cm-1": [43, 43, 49, 50, 51, 57, 58, 58, 59, 59, 61, 62, 67, 67, 71, 71, 72, 72, 76, 80, 80, 81, 84, 86, 89, 91, 91, 92, 92, 93, 96, 96, 96, 97, 98, 100, 102, 107, 107, 107, 107, 109, 109, 110, 110, 111, 113, 113, 116, 116, 117, 118, 118, 123, 125, 126, 127, 127, 128, 132, 132, 135, 139, 139, 139, 140, 141, 144, 144, 147, 149, 149, 153, 153, 153, 155, 158, 161, 171, 171, 171, 172, 172, 174, 182, 184, 188, 188, 193, 193, 202, 226, 228], "frequencies_at_zone_boundary_cm-1": {"X": [26, 26, 29, 29, 49, 49, 51, 51, 53, 53, 55, 55, 56, 56, 64, 64, 70, 70, 71, 71, 74, 74, 77, 77, 83, 83, 84, 84, 87, 87, 90, 90, 97, 97, 100, 100, 104, 104, 104, 104, 108, 108, 108, 108, 108, 108, 110, 110, 113, 113, 114, 114, 117, 117, 121, 121, 121, 121, 123, 123, 127, 127, 132, 132, 132, 132, 138, 138, 141, 141, 144, 144, 145, 145, 152, 152, 161, 161, 161, 161, 164, 164, 170, 170, 174, 174, 175, 175, 177, 177, 190, 190, 203, 203, 227, 227], "M": [32, 32, 39, 39, 40, 40, 43, 43, 47, 47, 57, 57, 60, 60, 67, 67, 72, 72, 72, 72, 75, 75, 80, 80, 80, 80, 84, 84, 90, 90, 93, 93, 94, 94, 97, 97, 98, 98, 100, 100, 106, 106, 109, 109, 110, 110, 110, 110, 112, 112, 113, 113, 118, 118, 122, 122, 125, 125, 126, 126, 130, 130, 132, 132, 136, 136, 138, 138, 140, 140, 140, 140, 151, 151, 152, 152, 156, 156, 157, 157, 167, 167, 170, 170, 170, 170, 174, 174, 178, 178, 190, 190, 205, 205, 226, 226], "Z": [43, 43, 43, 43, 52, 52, 53, 53, 53, 53, 56, 56, 64, 64, 64, 64, 70, 70, 70, 70, 71, 71, 79, 79, 79, 79, 79, 79, 87, 87, 87, 87, 90, 90, 92, 92, 100, 100, 104, 104, 105, 105, 107, 107, 107, 107, 113, 113, 113, 113, 116, 116, 124, 124, 124, 124, 126, 126, 128, 128, 128, 128, 129, 129, 136, 136, 136, 136, 140, 140, 151, 151, 154, 154, 155, 155, 155, 155, 167, 167, 173, 173, 176, 176, 176, 176, 178, 178, 184, 184, 187, 187, 187, 187, 190, 190], "A": [45, 45, 45, 45, 49, 49, 49, 49, 58, 58, 58, 58, 62, 62, 62, 62, 66, 66, 66, 66, 77, 77, 77, 77, 79, 79, 79, 79, 83, 83, 83, 83, 91, 91, 91, 91, 98, 98, 98, 98, 110, 110, 110, 110, 112, 112, 112, 112, 117, 117, 117, 117, 117, 117, 117, 117, 128, 128, 128, 128, 137, 137, 137, 137, 141, 141, 141, 141, 144, 144, 144, 144, 157, 157, 157, 157, 157, 157, 157, 157, 167, 167, 167, 167, 179, 179, 179, 179, 181, 181, 181, 181, 195, 195, 195, 195], "R": [46, 46, 46, 46, 49, 49, 49, 49, 56, 56, 56, 56, 62, 62, 62, 62, 70, 70, 70, 70, 74, 74, 74, 74, 80, 80, 80, 80, 87, 87, 87, 87, 92, 92, 92, 92, 101, 101, 101, 101, 107, 107, 107, 107, 111, 111, 111, 111, 116, 116, 116, 116, 121, 121, 121, 121, 126, 126, 126, 126, 130, 130, 130, 130, 142, 142, 142, 142, 146, 146, 146, 146, 153, 153, 153, 153, 161, 161, 161, 161, 168, 168, 168, 168, 181, 181, 181, 181, 183, 183, 183, 183, 192, 192, 192, 192]}, "dispersion_cm-1": {"(ζ, 0, 0)": {"ζ = 0": [0, 0, 0, 43, 43, 49, 50, 51, 57, 58, 58, 59, 59, 61, 62, 67, 67, 71, 71, 72, 72, 76, "…", 188, 188, 193, 193, 202, 226, 228], "ζ = 1/4*": [13, 15, 29, 39, 43, 46, 46, 51, 54, 56, 56, 58, 60, 61, 64, "…", 192, 197, 204, 226, 228], "ζ = 1/2": [26, 26, 29, 29, 49, 49, 51, 51, 53, 53, 55, 55, 56, 56, 64, 64, 70, 70, 71, 71, 74, 74, 77, 77, 83, 83, 84, 84, 87, 87, "…", 175, 175, 177, 177, 190, 190, 203, 203, 227, 227]}, "(ζ, ζ, 0)": {"ζ = 0": [0, 0, 0, 43, 43, 49, 50, 51, 57, 58, 58, 59, 59, 61, 62, 67, 67, 71, 71, 72, 72, 76, "…", 188, 188, 193, 193, 202, 226, 228], "ζ = 1/4*": [18, 21, 37, 39, 44, 44, 45, 45, 50, 55, 56, 56, 59, 60, 64, "…", 191, 200, 205, 226, 227], "ζ = 1/2": [32, 32, 39, 39, 40, 40, 43, 43, 47, 47, 57, 57, 60, 60, 67, 67, 72, 72, 72, 72, 75, 75, 80, 80, 80, 80, 84, 84, 89, 89, 93, 93, "…", 174, 174, 178, 178, 190, 190, 205, 205, 226, 226]}, "(0, 0, ζ)": {"ζ = 0": [0, 0, 0, 43, 43, 49, 50, 51, 57, 58, 58, 59, 59, 61, 62, 67, 67, 71, 71, 72, 72, 76, "…", 188, 188, 193, 193, 202, 226, 228], "ζ = 1/4*": [25, 25, 43, 45, 45, 49, 49, 51, 52, 53, 57, 60, 60, 66, 67, 67, 67, 71, 74, 75, 75, "…", 186, 186, 191, 191, 196, 213, 215], "ζ = 1/2": [43, 43, 43, 43, 52, 52, 53, 53, 53, 53, 56, 56, 65, 65, 65, 65, 70, 70, 70, 70, 71, 71, 79, 79, 79, 79, 79, 79, 87, 87, 87, 87, 90, 90, 92, 92, 100, 100, 104, 104, "…", 176, 176, 176, 176, 178, 178, 184, 184, 187, 187, 187, 187, 190, 190]}}, "density_of_states": {"bin_width_cm-1": 20, "percent_of_modes": [0, 2, 11, 13, 13, 18, 13, 12, 10, 6, 2, 1]}, "mean_frequency_cm-1": 114, "mean_frequency_by_element_cm-1": {"Y": 132, "Ir": 85}, "debye_temperature_of_the_mean_frequency_K": 220, "widest_gap_cm-1": 0, "zero_point_energy_meV_per_atom": 21.3, "vibrational_free_energy_meV_per_atom": {"50 K": 20, "100 K": 14, "200 K": -13, "298 K": -52, "600 K": -214, "1000 K": -489}, "vibrational_entropy_J_per_K_mol_atoms": {"50 K": 6.6, "100 K": 17.6, "200 K": 32.8, "298 K": 42.3, "600 K": 59.5, "1000 K": 72.2}, "isochoric_heat_capacity_J_per_K_mol_atoms": {"50 K": 11.7, "100 K": 19.7, "200 K": 23.4, "298 K": 24.2, "600 K": 24.8, "1000 K": 24.9}, "isochoric_specific_heat_at_298_K_J_per_g_K": 0.19, "mean_on_site_force_constant_N_per_m": {"Y": 101, "Ir": 92}, "rms_displacement_along_one_axis_at_298_K_Å": {"Y": 0.092, "Ir": 0.094}, "rms_displacement_along_one_axis_at_0_K_Å": {"Y": 0.041, "Ir": 0.035}, "rms_displacement_by_axis_at_298_K_Å": {"Y": {"c": 0.091, "perpendicular to c": 0.093}, "Ir": {"c": 0.094, "perpendicular to c": 0.093}}}, "structure": {"origin_choice": 2, "cell": {"a": 10.877, "c": 6.393}, "sites": [["Y", "4b", 0.75, 0.25, 0], ["Y", "16g", 0.0421, 0.1613, 0.1141], ["Ir", "4c", 0.25, 0.25, 0.3665], ["Ir", "8f", 0.0968, 0.9032, 0.25]], "relaxed_in": "r²SCAN", "starting_structure": "a calculated one from the Materials Project"}, "ground_state": {"method": "r²SCAN", "program": "dft", "energy_above_hull_meV_per_atom": 0, "magnetic_order": "none"}, "notes_on_the_results": {"notes": ["The zone's boundary is listed only where a wave doubles the cell. The softest mode there has 60% of its kinetic energy on Ir and 40% on Y, and moves the atoms mostly perpendicular to c.", "The spectrum has no gap wider than 6 cm⁻¹.", "The remaining notes are on the crystal's structure and ground state.", "Learned potentials relaxed some other structures of this formula and put them higher, and DFT didn't calculate them, so one may still be lower."]}, "run_times": {"this_property": ["r²SCAN single point, 59 runs: from 59 s (32 atoms, 128 k-points) to 15 min (64 atoms, 64 k-points) on 16 vCPUs, summing to 6.2 h.", "phonopy, phonon spectrum and thermal properties from given force constants (32 atoms): 2 s on 4 vCPUs (Intel Xeon).", "phonopy, phonon density of states from given force constants (32 atoms): 2 s on 4 vCPUs (Intel Xeon).", "phonopy, phonon dispersion from given force constants (32 atoms): 2 s on 4 vCPUs (Intel Xeon).", "Together these used 99 vCPU-hours."]}}